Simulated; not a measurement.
{"series": "Responses to fields and strains: Fluorite oxides with 2 S on anion sites, in a cell of 32 formula units, stress-free", "what_changes": "the host", "about": "These values are gathered from the members' own records, and the series may have further members that aren't given here. A pair of members is compared in the methods that have both. The methods disagree on it if two put it in opposite orders, each by more than any stated margin, and it's otherwise too close to tell if one is within that margin. Signs are counted likewise. A percentage is null where the mean size is within the margin. Agreement between methods doesn't show that they're right.", "quantities": [{"quantity": "the polar phase's mean static permittivity", "methods_and_checks": ["DFT, for one domain at 0 K, from structures that the learned potential PET-MAD proposed. Each functional has its own relaxations. Against measurements, the static permittivity of stress-free cells in r²SCAN+rVV10 had errors of −31 to +145% (8 values) in HfO2 and its alloys and −11 to +27% (6 values) in ZrO2 and its alloys."], "members": [{"member": "Hf0.5Zr0.5O2", "r²SCAN+rVV10": 23.9, "r²SCAN": 24.7, "PBEsol": 25.1, "LDA": 23.5, "HSE06": 23.7}, {"member": "HfO2", "r²SCAN+rVV10": 21.9, "r²SCAN": 22.7, "PBEsol": 23.2, "LDA": 21.9, "HSE06": 21.7}, {"member": "ZrO2", "r²SCAN+rVV10": 26.1, "r²SCAN": 27.0, "PBEsol": 27.2, "LDA": 25.2, "HSE06": 25.8}], "agreement": {"margin": 0.3, "all methods": {"on_each_member's_sign": {"agree": 3, "disagree": 0}, "on_each_pair's_order": {"agree": 3, "disagree": 0}}, "r²SCAN against r²SCAN+rVV10": {"on_each_member's_sign": {"agree": 3, "disagree": 0}, "on_each_pair's_order": {"agree": 3, "disagree": 0}, "mean_difference": 0.833, "mean_absolute_difference_as_percent_of_the_mean_size": 3.5, "mean_absolute_difference_in_changes_between_members_as_percent_of_their_mean_size": 2.4}, "PBEsol against r²SCAN+rVV10": {"on_each_member's_sign": {"agree": 3, "disagree": 0}, "on_each_pair's_order": {"agree": 3, "disagree": 0}, "mean_difference": 1.2, "mean_absolute_difference_as_percent_of_the_mean_size": 5.0, "mean_absolute_difference_in_changes_between_members_as_percent_of_their_mean_size": 4.8}, "LDA against r²SCAN+rVV10": {"on_each_member's_sign": {"agree": 3, "disagree": 0}, "on_each_pair's_order": {"agree": 3, "disagree": 0}, "mean_difference": -0.433, "mean_absolute_difference_as_percent_of_the_mean_size": 1.8, "mean_absolute_difference_in_changes_between_members_as_percent_of_their_mean_size": 21.4}, "HSE06 against r²SCAN+rVV10": {"on_each_member's_sign": {"agree": 3, "disagree": 0}, "on_each_pair's_order": {"agree": 3, "disagree": 0}, "mean_difference": -0.233, "mean_absolute_difference_as_percent_of_the_mean_size": 1.0, "mean_absolute_difference_in_changes_between_members_as_percent_of_their_mean_size": 2.4}}}, {"quantity": "the polar phase's e33, in C/m²", "methods_and_checks": ["DFT, for one domain at 0 K, from structures that the learned potential PET-MAD proposed. Each functional has its own relaxations. Signs are for an axis along the polarisation, as counted from the fluorite structure. This quantity wasn't checked against measurements in HfO2 or ZrO2."], "members": [{"member": "Hf0.5Zr0.5O2", "r²SCAN+rVV10": -1.57, "r²SCAN": -1.42, "PBEsol": -1.46, "LDA": -1.66, "HSE06": -1.42}, {"member": "HfO2", "r²SCAN+rVV10": -1.53, "r²SCAN": -1.41, "PBEsol": -1.45, "LDA": -1.59, "HSE06": -1.44}, {"member": "ZrO2", "r²SCAN+rVV10": -1.74, "r²SCAN": -1.56, "PBEsol": -1.6, "LDA": -1.84, "HSE06": -1.52}], "agreement": {"margin": 0.015, "all methods": {"on_each_member's_sign": {"agree": 3, "disagree": 0}, "on_each_pair's_order": {"agree": 2, "disagree": 1}}, "r²SCAN against r²SCAN+rVV10": {"on_each_member's_sign": {"agree": 3, "disagree": 0}, "on_each_pair's_order": {"agree": 2, "disagree": 0, "too_close_to_tell": 1}, "mean_difference": 0.15, "mean_absolute_difference_as_percent_of_the_mean_size": 9.3, "mean_absolute_difference_in_changes_between_members_as_percent_of_their_mean_size": 28.6}, "PBEsol against r²SCAN+rVV10": {"on_each_member's_sign": {"agree": 3, "disagree": 0}, "on_each_pair's_order": {"agree": 2, "disagree": 0, "too_close_to_tell": 1}, "mean_difference": 0.11, "mean_absolute_difference_as_percent_of_the_mean_size": 6.8, "mean_absolute_difference_in_changes_between_members_as_percent_of_their_mean_size": 28.6}, "LDA against r²SCAN+rVV10": {"on_each_member's_sign": {"agree": 3, "disagree": 0}, "on_each_pair's_order": {"agree": 3, "disagree": 0}, "mean_difference": -0.0833, "mean_absolute_difference_as_percent_of_the_mean_size": 5.2, "mean_absolute_difference_in_changes_between_members_as_percent_of_their_mean_size": 19.0}, "HSE06 against r²SCAN+rVV10": {"on_each_member's_sign": {"agree": 3, "disagree": 0}, "on_each_pair's_order": {"agree": 2, "disagree": 1}, "mean_difference": 0.153, "mean_absolute_difference_as_percent_of_the_mean_size": 9.5, "mean_absolute_difference_in_changes_between_members_as_percent_of_their_mean_size": 61.9}}}, {"quantity": "the polar phase's d33 with its plane clamped, in pm/V", "methods_and_checks": ["DFT, for one domain at 0 K, from structures that the learned potential PET-MAD proposed. Each functional has its own relaxations. Signs are for an axis along the polarisation, as counted from the fluorite structure. This quantity wasn't checked against measurements in HfO2 or ZrO2."], "members": [{"member": "Hf0.5Zr0.5O2", "r²SCAN+rVV10": -4.5, "r²SCAN": -4.02, "PBEsol": -4.32, "LDA": -4.77, "HSE06": -3.9}, {"member": "HfO2", "r²SCAN+rVV10": -4.18, "r²SCAN": -3.81, "PBEsol": -4.1, "LDA": -4.37, "HSE06": -3.84}, {"member": "ZrO2", "r²SCAN+rVV10": -5.21, "r²SCAN": -4.62, "PBEsol": -4.92, "LDA": -5.51, "HSE06": -4.3}], "agreement": {"margin": 0.05, "all methods": {"on_each_member's_sign": {"agree": 3, "disagree": 0}, "on_each_pair's_order": {"agree": 3, "disagree": 0}}, "r²SCAN against r²SCAN+rVV10": {"on_each_member's_sign": {"agree": 3, "disagree": 0}, "on_each_pair's_order": {"agree": 3, "disagree": 0}, "mean_difference": 0.48, "mean_absolute_difference_as_percent_of_the_mean_size": 10.4, "mean_absolute_difference_in_changes_between_members_as_percent_of_their_mean_size": 21.4}, "PBEsol against r²SCAN+rVV10": {"on_each_member's_sign": {"agree": 3, "disagree": 0}, "on_each_pair's_order": {"agree": 3, "disagree": 0}, "mean_difference": 0.183, "mean_absolute_difference_as_percent_of_the_mean_size": 4.0, "mean_absolute_difference_in_changes_between_members_as_percent_of_their_mean_size": 20.4}, "LDA against r²SCAN+rVV10": {"on_each_member's_sign": {"agree": 3, "disagree": 0}, "on_each_pair's_order": {"agree": 3, "disagree": 0}, "mean_difference": -0.253, "mean_absolute_difference_as_percent_of_the_mean_size": 5.5, "mean_absolute_difference_in_changes_between_members_as_percent_of_their_mean_size": 10.7}, "HSE06 against r²SCAN+rVV10": {"on_each_member's_sign": {"agree": 3, "disagree": 0}, "on_each_pair's_order": {"agree": 3, "disagree": 0}, "mean_difference": 0.617, "mean_absolute_difference_as_percent_of_the_mean_size": 13.3, "mean_absolute_difference_in_changes_between_members_as_percent_of_their_mean_size": 55.3}}}, {"quantity": "the tetragonal phase's mean static permittivity", "methods_and_checks": ["DFT, for one domain at 0 K, from structures that the learned potential PET-MAD proposed. Each functional has its own relaxations. Against measurements, the static permittivity of stress-free cells in r²SCAN+rVV10 had errors of −31 to +145% (8 values) in HfO2 and its alloys and −11 to +27% (6 values) in ZrO2 and its alloys."], "members": [{"member": "Hf0.5Zr0.5O2", "note": "In every method the tetragonal cell has distorted with the cell's own period, and only 25 to 66% of the Hf and Zr that could have eight bonds keep them. That can halve its permittivity. In r²SCAN+rVV10 the tetragonal cell would deform if it were wholly free, so its permittivity is only that of a held cell. The other methods weren't tested for that.", "PBEsol": 45.8, "LDA": 46.2, "HSE06": 29.8}, {"member": "HfO2", "note": "In every method the tetragonal cell has distorted with the cell's own period, and only 28 to 31% of the Hf and Zr that could have eight bonds keep them. That can halve its permittivity.", "r²SCAN+rVV10": 28.5, "r²SCAN": 30.9, "PBEsol": 30.5, "LDA": 28.2, "HSE06": 30.4}, {"member": "ZrO2", "note": "In every method the tetragonal cell has distorted with the cell's own period, and only 38 to 75% of the Hf and Zr that could have eight bonds keep them. That can halve its permittivity.", "r²SCAN+rVV10": 51.4, "r²SCAN": 43.8, "PBEsol": 59.6, "LDA": 64.2, "HSE06": 32.7}]}, {"quantity": "the monoclinic phase's mean static permittivity", "methods_and_checks": ["DFT, for one domain at 0 K, from structures that the learned potential PET-MAD proposed. Each functional has its own relaxations. Against measurements, the static permittivity of stress-free cells in r²SCAN+rVV10 had errors of −31 to +145% (8 values) in HfO2 and its alloys and −11 to +27% (6 values) in ZrO2 and its alloys."], "members": [{"member": "Hf0.5Zr0.5O2", "r²SCAN+rVV10": 19.7, "r²SCAN": 20.2, "PBEsol": 20.7, "LDA": 19.6, "HSE06": 19.3}, {"member": "HfO2", "r²SCAN+rVV10": 18.4, "r²SCAN": 18.8, "PBEsol": 19.4, "LDA": 18.5, "HSE06": 18.0}, {"member": "ZrO2", "r²SCAN+rVV10": 21.2, "r²SCAN": 21.6, "PBEsol": 22.1, "LDA": 20.8, "HSE06": 20.7}], "agreement": {"margin": 0.2, "all methods": {"on_each_member's_sign": {"agree": 3, "disagree": 0}, "on_each_pair's_order": {"agree": 3, "disagree": 0}}, "r²SCAN against r²SCAN+rVV10": {"on_each_member's_sign": {"agree": 3, "disagree": 0}, "on_each_pair's_order": {"agree": 3, "disagree": 0}, "mean_difference": 0.433, "mean_absolute_difference_as_percent_of_the_mean_size": 2.2, "mean_absolute_difference_in_changes_between_members_as_percent_of_their_mean_size": 3.6}, "PBEsol against r²SCAN+rVV10": {"on_each_member's_sign": {"agree": 3, "disagree": 0}, "on_each_pair's_order": {"agree": 3, "disagree": 0}, "mean_difference": 0.967, "mean_absolute_difference_as_percent_of_the_mean_size": 4.9, "mean_absolute_difference_in_changes_between_members_as_percent_of_their_mean_size": 3.6}, "LDA against r²SCAN+rVV10": {"on_each_member's_sign": {"agree": 3, "disagree": 0}, "on_each_pair's_order": {"agree": 3, "disagree": 0}, "mean_difference": -0.133, "mean_absolute_difference_as_percent_of_the_mean_size": 1.0, "mean_absolute_difference_in_changes_between_members_as_percent_of_their_mean_size": 17.9}, "HSE06 against r²SCAN+rVV10": {"on_each_member's_sign": {"agree": 3, "disagree": 0}, "on_each_pair's_order": {"agree": 3, "disagree": 0}, "mean_difference": -0.433, "mean_absolute_difference_as_percent_of_the_mean_size": 2.2, "mean_absolute_difference_in_changes_between_members_as_percent_of_their_mean_size": 3.6}}}]}